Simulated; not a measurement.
{"material": "ZnO with Mg on 8.33% of the cation sites, stress-free", "series": ["ZnO with n Mg on cation sites, in a cell of 48 formula units, stress-free: the number n changes", "Wurtzites with 4 Mg on cation sites, in a cell of 48 formula units, stress-free: the host changes", "ZnO with 4 X on cation sites, in a cell of 48 formula units, stress-free: the element X changes"], "method": "Plane-wave PAW DFT in our DFT code, with static nuclei, in a neutral periodic cell of 48 formula units, Zn44Mg4O48. Structures were searched with the learned potential PET-MAD, which also proposed the steps, and relaxed on r²SCAN+rVV10's forces at the k-point (¼, ¼, ¼). Values in r²SCAN, PBEsol and LDA are each relaxed again in that functional, on its own lattice, and HSE06's are single points on the r²SCAN+rVV10 structures. Energies, gaps and charges are taken on four k-points that include Γ, after a search for lower electronic states, which also tries spin in the main method, and in the others if the gap is narrow. A gap is between the last filled and the first empty level there, a defect's included. The smooth cutoff is centred at 570 eV, or 510 eV in HSE06. The cell's size and c/a are free, and it keeps its hexagonal or cubic shape. The cations are in one fixed quasi-random arrangement. Coordinations are Hoppe's effective ones, with their weighted bond lengths. The layered structure is the wurtzite's own cell, relaxed with each column's mean buckling held at zero, so it needn't be a minimum. Rock salt and zinc blende have a quasi-random arrangement of their own. Two cells' levels are lined up by the mean electrostatic potential at their O atoms. There is no vibrational, surface or interface energy.", "known_errors": ["The checks against measurements give mean differences, for r²SCAN+rVV10 unless another method is named. Our marks were set beforehand. A value's is in brackets, and changes between compositions or stresses have to be within 50% of their size, with 80% going the right way.", "The lattice constant a, against AlScN and GaScN films: 0.8% off on 13 values (mark 1%); the changes are 31% off; 9 of 9 go the right way. This met our marks.", "The ratio c/a, against AlScN, AlBN, GaScN and ZnMgO films: 0.9% off on 20 values (mark 1.5%); the changes are 33% off; 12 of 12 go the right way. This met our marks.", "The HSE06 gap, against AlScN, AlBN, AlYN and ZnMgO films: 12% off on 13 values (mark 10%); the changes are 39% off; 7 of 8 go the right way. This missed our marks.", "The dopant's share past which rock salt is lower than wurtzite, against where it first appears in films: 33% off on 4 values (mark 25%). This missed our marks. It's 49% against 35 to 40% in AlScN, 37% against 58% in ZnMgO, and 19% against 30% in AlCrN.", "Other dopants weren't checked, nor the effects of vacancies or strain.", "VASP's r²SCAN+rVV10 differs by 1% on 7 energies (of 339 meV per formula unit on average).", "In undoped crystals, on 33 energies (of 350 meV per formula unit on average), the differences from the RPA are 3% for r²SCAN+rVV10, 5% for r²SCAN, 9% for PBEsol, 6% for LDA and 4% for HSE06.", "A doped cell's stress-free phases are searched twice, the second time harder. So a lower form may remain.", "Another quasi-random arrangement of the dopants changed 36 energies between phases by 5% on average, and 27 meV per formula unit at most."], "energy_over_the_wurtzite_phase_meV_per_formula_unit": {"layered hexagonal (held flat)": {"r²SCAN+rVV10": 92.0, "r²SCAN": 103.3, "PBEsol": 105.7, "LDA": 106.6, "HSE06": 116.0, "methods_agree_on_the_sign": "yes"}, "rock salt": {"r²SCAN+rVV10": 118.3, "r²SCAN": 171.4, "PBEsol": 187.0, "LDA": 175.9, "HSE06": 227.5, "methods_agree_on_the_sign": "yes"}, "zinc blende": {"r²SCAN+rVV10": 19.7, "r²SCAN": 20.3, "PBEsol": 16.3, "LDA": 15.4, "HSE06": 25.2, "methods_agree_on_the_sign": "yes"}}, "lowest_of_these": {"r²SCAN+rVV10": "wurtzite", "r²SCAN": "wurtzite", "PBEsol": "wurtzite", "LDA": "wurtzite", "HSE06": "wurtzite"}, "changes": {"from": "ZnO, stress-free", "the layered hexagonal (held flat) phase's energy over the wurtzite phase's, in meV per formula unit": {"r²SCAN+rVV10": -15.6, "r²SCAN": -15.5, "PBEsol": -16.0, "LDA": -17.8, "HSE06": -15.2, "methods_agree_on_the_sign": "yes"}, "the rock salt phase's energy over the wurtzite phase's, in meV per formula unit": {"r²SCAN+rVV10": -33.4, "r²SCAN": -34.5, "PBEsol": -37.2, "LDA": -40.8, "HSE06": -35.9, "methods_agree_on_the_sign": "yes"}, "the zinc blende phase's energy over the wurtzite phase's, in meV per formula unit": {"r²SCAN+rVV10": 2.3, "r²SCAN": 2.3, "PBEsol": 2.3, "LDA": 2.2, "HSE06": 2.3, "methods_agree_on_the_sign": "yes"}, "the wurtzite phase's gap, in eV": {"r²SCAN+rVV10": 0.21, "r²SCAN": 0.2, "PBEsol": 0.19, "LDA": 0.2, "HSE06": 0.19, "methods_agree_on_the_sign": "yes"}, "the wurtzite phase's last filled and first empty levels, in eV": {"HSE06": [-0.15, 0.04]}}, "phases": {"wurtzite": {"search": "PET-MAD relaxed 51 starts, of which 51 kept this phase, and r²SCAN+rVV10 refined 2.", "r²SCAN+rVV10": {"a_A": 3.228, "c_A": 5.189, "c_over_a": 1.607, "mean_u": 0.3803, "least_and_most_buckling_of_a_column_A": [0.62, 0.63], "volume_per_cation_site_A3": 23.41, "by_element": {"Zn": {"coordination": 4.0, "bond_A": 1.968, "bader_charge_e": 1.29}, "Mg": {"coordination": 4.0, "bond_A": 1.958, "bader_charge_e": 1.74}, "O": {"coordination": 4.0, "bond_A": 1.967, "bader_charge_e": -1.32}}}, "r²SCAN": {"a_A": 3.238, "c_A": 5.204}, "PBEsol": {"a_A": 3.232, "c_A": 5.207}, "LDA": {"a_A": 3.191, "c_A": 5.147}, "gap_eV": {"r²SCAN+rVV10": 1.42, "r²SCAN": 1.46, "PBEsol": 0.91, "LDA": 1.01, "HSE06": 2.76}}, "layered hexagonal (held flat)": {"r²SCAN+rVV10": {"a_A": 3.419, "c_A": 4.419, "c_over_a": 1.293, "mean_u": 0.5, "least_and_most_buckling_of_a_column_A": [0.0, 0.0], "volume_per_cation_site_A3": 22.36, "by_element": {"Zn": {"coordination": 4.5, "bond_A": 2.026, "bader_charge_e": 1.31}, "Mg": {"coordination": 4.8, "bond_A": 2.027, "bader_charge_e": 1.74}, "O": {"coordination": 4.5, "bond_A": 2.026, "bader_charge_e": -1.34}}}, "r²SCAN": {"a_A": 3.425, "c_A": 4.444}, "PBEsol": {"a_A": 3.418, "c_A": 4.458}, "LDA": {"a_A": 3.379, "c_A": 4.394}, "gap_eV": {"r²SCAN+rVV10": 1.54, "r²SCAN": 1.59, "PBEsol": 1.03, "LDA": 1.15, "HSE06": 2.83}, "last_filled_and_first_empty_levels'_shifts_from_the_wurtzite_phase_eV": {"HSE06": [-0.01, 0.06]}}, "rock salt": {"search": "PET-MAD relaxed 51 starts, of which 51 kept this phase, and r²SCAN+rVV10 refined 2.", "r²SCAN+rVV10": {"a_A": 4.249, "volume_per_cation_site_A3": 19.18, "by_element": {"Zn": {"coordination": 6.0, "bond_A": 2.126, "bader_charge_e": 1.33}, "Mg": {"coordination": 6.0, "bond_A": 2.104, "bader_charge_e": 1.75}, "O": {"coordination": 6.0, "bond_A": 2.124, "bader_charge_e": -1.37}}}, "r²SCAN": {"a_A": 4.262}, "PBEsol": {"a_A": 4.26}, "LDA": {"a_A": 4.208}, "gap_eV": {"r²SCAN+rVV10": 1.8, "r²SCAN": 1.8, "PBEsol": 1.09, "LDA": 1.33, "HSE06": 3.01}, "last_filled_and_first_empty_levels'_shifts_from_the_wurtzite_phase_eV": {"HSE06": [0.07, 0.32]}}, "zinc blende": {"search": "PET-MAD relaxed 51 starts, of which 51 kept this phase, and r²SCAN+rVV10 refined 2.", "r²SCAN+rVV10": {"a_A": 4.54, "volume_per_cation_site_A3": 23.39, "by_element": {"Zn": {"coordination": 4.0, "bond_A": 1.967, "bader_charge_e": 1.28}, "Mg": {"coordination": 4.0, "bond_A": 1.956, "bader_charge_e": 1.73}, "O": {"coordination": 4.0, "bond_A": 1.966, "bader_charge_e": -1.32}}}, "r²SCAN": {"a_A": 4.553}, "PBEsol": {"a_A": 4.549}, "LDA": {"a_A": 4.492}, "gap_eV": {"r²SCAN+rVV10": 1.3, "r²SCAN": 1.34, "PBEsol": 0.8, "LDA": 0.9, "HSE06": 2.62}, "last_filled_and_first_empty_levels'_shifts_from_the_wurtzite_phase_eV": {"HSE06": [0.02, -0.11]}}}, "r²SCAN+rVV10_structure_of_the_wurtzite_phase": {"cell_A": [[9.685, 0.0, 0.0], [0.0, 11.183, 0.0], [0.0, 0.0, 10.378]], "fractional_positions": {"Zn": "0.0001 0.0002 0.9995; 0.1666 0.2502 0.9995; 0.0001 0.1667 0.2500; 0.1657 0.4166 0.2501; 0.9996 0.9994 0.4998; 0.1664 0.2506 0.4997; 0.0002 0.1670 0.7495; 0.1678 0.4176 0.7500; 0.0000 0.5000 0.9997; 0.1668 0.7499 0.9995; 0.0000 0.6671 0.2497; 0.1658 0.9166 0.2502; 0.9996 0.4994 0.4995; 0.1662 0.7508 0.4994; 0.0002 0.6668 0.7496; 0.1674 0.9170 0.7503; 0.3332 0.0003 0.0013; 0.4999 0.2504 0.0004; 0.3331 0.1678 0.2506; 0.5014 0.4159 0.2517; 0.5001 0.2500 0.5001; 0.3339 0.1656 0.7499; 0.3340 0.4997 0.0022; 0.4991 0.7503 0.0000; 0.3333 0.6683 0.2503; 0.5003 0.9162 0.2500; 0.5008 0.7503 0.5002; 0.3329 0.6655 0.7497; 0.4993 0.9165 0.7503; 0.6665 0.0000 0.9998; 0.8333 0.2497 0.9995; 0.6669 0.1661 0.2500; 0.8329 0.4160 0.2495; 0.6668 0.9992 0.4996; 0.8331 0.2497 0.5001; 0.6661 0.1662 0.7495; 0.8337 0.4172 0.7497; 0.6660 0.4988 0.0008; 0.8340 0.7503 0.0003; 0.8341 0.9164 0.2494; 0.6674 0.5006 0.5010; 0.8326 0.7494 0.5003; 0.6673 0.6665 0.7511; 0.8335 0.9168 0.7499", "Mg": "0.3333 0.0002 0.4989; 0.4996 0.4168 0.7498; 0.3323 0.5009 0.4988; 0.6668 0.6666 0.2490", "O": "0.0000 0.0003 0.1896; 0.1665 0.2502 0.1897; 0.9999 0.1665 0.4401; 0.1668 0.4171 0.4402; 0.0003 0.0001 0.6901; 0.1672 0.2503 0.6903; 0.0001 0.1668 0.9397; 0.1672 0.4171 0.9403; 0.9996 0.5001 0.1899; 0.1665 0.7502 0.1897; 0.9998 0.6665 0.4401; 0.1670 0.9174 0.4402; 0.0004 0.5000 0.6899; 0.1669 0.7502 0.6900; 0.0001 0.6666 0.9397; 0.1670 0.9168 0.9403; 0.3333 0.0004 0.1916; 0.5003 0.2500 0.1904; 0.3332 0.1665 0.4406; 0.4994 0.4174 0.4421; 0.3335 0.9997 0.6881; 0.5000 0.2506 0.6906; 0.3334 0.1666 0.9402; 0.4995 0.4166 0.9390; 0.3339 0.5001 0.1924; 0.5008 0.7498 0.1902; 0.3332 0.6671 0.4405; 0.4994 0.9169 0.4403; 0.3344 0.4995 0.6881; 0.5002 0.7496 0.6906; 0.3332 0.6660 0.9401; 0.4995 0.9169 0.9403; 0.6669 0.9997 0.1900; 0.8333 0.2496 0.1898; 0.6665 0.1663 0.4401; 0.8329 0.4164 0.4399; 0.6665 0.9995 0.6900; 0.8331 0.2501 0.6902; 0.6664 0.1667 0.9399; 0.8333 0.4166 0.9401; 0.6666 0.5003 0.1908; 0.8329 0.7496 0.1904; 0.6666 0.6665 0.4384; 0.8333 0.9161 0.4398; 0.6662 0.4999 0.6911; 0.8333 0.7500 0.6903; 0.6666 0.6664 0.9416; 0.8333 0.9168 0.9400"}}, "run_times": ["one phase's search with PET-MAD, and its r²SCAN+rVV10 relaxations in our DFT code, 3 runs (96 atoms): 125 to 166 s each on 4 vCPUs (AMD EPYC).", "one phase's search with PET-MAD, and its r²SCAN+rVV10 relaxations in our DFT code, 3 runs (96 atoms): 114 to 163 s each on 8 vCPUs (AMD EPYC).", "one route's r²SCAN+rVV10 relaxations and elastic bands in our DFT code, with starts and steps from PET-MAD (96 atoms): 671 s on 4 vCPUs (AMD EPYC).", "r²SCAN+rVV10 single points in our DFT code, with a search for lower electronic states and Bader charges (96 atoms): 273 s on 16 vCPUs (AMD EPYC).", "the phases, bands and saddle relaxed again in r²SCAN, in our DFT code, with steps from PET-MAD (96 atoms): 396 s on 8 vCPUs (AMD EPYC).", "r²SCAN single points in our DFT code, with a search for lower electronic states (96 atoms): 71 s on 16 vCPUs (AMD EPYC).", "the phases, bands and saddle relaxed again in PBEsol, in our DFT code, with steps from PET-MAD (96 atoms): 330 s on 8 vCPUs (AMD EPYC).", "PBEsol single points in our DFT code, with a search for lower electronic states (96 atoms): 68 s on 16 vCPUs (AMD EPYC).", "the phases, bands and saddle relaxed again in LDA, in our DFT code, with steps from PET-MAD (96 atoms): 551 s on 8 vCPUs (AMD EPYC).", "LDA single points in our DFT code, with a search for lower electronic states (96 atoms): 48 s on 16 vCPUs (AMD EPYC).", "HSE06 single points in our DFT code, with a search for lower electronic states (96 atoms): 82 s on one H100."]}